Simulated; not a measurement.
{"formula": "La8In2Sn", "space_group": "Immm", "property": "a calculation that gave no result", "of": {"calculation": "a calculation of field gradients", "settings": {"element": "In", "spin_orbit": false}}, "method": {"name": "a calculation of field gradients, for the crystal as relaxed in r²SCAN", "program": "dft"}, "notes": ["The remaining notes are on the crystal's structure and ground state.", "r²SCAN can give a metal moments that are too large, or that the real one lacks, and can choose the wrong order."], "structure": {"cell": {"a": 5.386, "b": 8.684, "c": 15.932}, "sites": [["La", "4g", 0, 0.3031, 0], ["La", "4i", 0, 0, 0.1343], ["La", "8l", 0, 0.2235, 0.3453], ["In", "4j", 0.5, 0, 0.3065], ["Sn", "2b", 0, 0.5, 0.5]], "relaxed_in": "r²SCAN", "starting_structure": "a calculated one from the Alexandria database"}, "ground_state": {"method": "r²SCAN", "program": "dft", "energy_above_hull_meV_per_atom": 79, "magnetic_order": "antiferromagnetic"}, "notes_on_the_results": {"notes": ["The electrons settled in another state when they were calculated again."]}, "run_times": {"this_calculation": ["r²SCAN single point with electric field gradients, 3 runs (22 atoms, spin-polarised): from 7.9 min (135 k-points) to 10 min (288 k-points) on 16 vCPUs (Intel Xeon), summing to 26 min."]}}